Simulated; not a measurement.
{"material": "P4₁32 Mo₃Al₂C(100) on P6₃/mmc Ru(0001)", "family": "joints between two conductors", "design": {"substrate": "Ru", "film": "Mo3Al2C", "fit": 1}, "method": "One abrupt interface between two stoichiometric slabs in vacuum, at 0 K, with the film strained to the substrate. Indices are on the axes of each space group's standard setting. Each crystal was relaxed beforehand in r²SCAN+rVV10 in VASP. The learned potential PET-MAD ranked its faces and endings, and with D3 chose the arrangement, and but for magnetic metals and some other magnets set the film's thinning and inner displacements and each slab's far face, which DFT holds as they are. r²SCAN+rVV10 in our DFT code (PAW, 480 eV, dipole correction) relaxed up to 6 Å on each side of the interface, and the same atoms of each slab alone, for up to three pairs of endings. The values are those of the pair with the highest work of separation less the cost of its two cuts, which is the potential's less what the bare slabs gain in DFT.", "check_against_measurements": {"summary": "The works were compared with published values for 30 pairs. The 6 pairs of solid elements, whose values rest on estimated surface energies, were 0.27 J/m² off (root mean square), but the 24 of a metal on a carbide, nitride or boride, mostly measured as liquid drops and then raised by 28% (the median by which the solid metals' calculated surface energies exceed their liquids' measured surface tensions), were 1.3 J/m² too high on average, and their differences hardly beat predicting none (1.15 against 1.26 J/m²). The work functions of 41 faces, nearly all of elements, were 0.31 eV off, and 0.11 eV too low on average. Works between other compounds, and the distance, are unchecked. About a fifth of the library was added after this comparison: most of its magnets, ordered alloys and semimetals, every crystal of over 24 atoms, and those with Pr, Nd or a noble gas.", "properties": {"work of separation": {"bar": "missed, with an error in a change of 1.18 J/m², against a bar of 0.45 and 1.44 for predicting no change", "least_change_taken_as_resolved": "1.45 J/m²"}, "contact potential": {"bar": "missed, with an error in a change of 0.41 eV, against a bar of 0.30 and 0.82 for predicting no change", "least_change_taken_as_resolved": "0.45 eV"}}}, "warnings": ["Nothing tests how far the two crystals would react in time, or whether this interface could be grown. Other faces, endings or oxygen contents can give very different values."], "substrate": {"formula": "Ru", "space_group": "P6_3/mmc", "lattice_lengths_A": [2.699, 2.699, 4.267], "face": "(0001)", "cells_in_the_ending": 1, "outer_planes_before_relaxing": "Ru, Ru at 2.1 Å", "bare_work_function_eV": 5.15}, "film": {"formula": "Mo3Al2C", "space_group": "P4_132", "lattice_lengths_A": [6.846, 6.846, 6.846], "face": "(100)", "cells_in_the_ending": 1, "outer_planes_before_relaxing": "MoAl, MoC at 0.5 Å, MoAl at 1.0 Å, MoAl at 1.8 Å", "on_the_relaxed_bare_face": "each element's outermost atom lies at a depth of 0.0 Å for Al, 0.2 Å for Mo and 0.5 Å for C", "note": "The lattice lengths are the unstrained crystal's, and the bare levels the strained film's.", "bare_work_function_eV": 4.33}, "fit": "2 cells of Mo₃Al₂C(100) on 15 of Ru(0001), with [01-1] along [7-5-20], in 94.6 Å² and 174 atoms; the film is strained by +2.4% and −1.4% in the plane and −0.4% along its normal", "values": {"work_of_separation_J_per_m2": 4.59, "shortest_distance_across_A": 2.06, "contact_potential_eV": -0.81}, "standard_errors": {"work_of_separation_J_per_m2": 0.04, "contact_potential_eV": 0.01, "shortest_distance_across_A": 0.04}, "definitions": {"work_of_separation_J_per_m2": "The energy to part the interface into two relaxed slabs, with the film still strained.", "shortest_distance_across_A": "The shortest distance between an atom of the substrate and one of the film.", "contact_potential_eV": "The film's work function less the substrate's, on the bare faces that join.", "standard_errors": "Rough allowances for tied endings, a field in a slab, charge in r²SCAN's bands or a semimetal's gap on the k-mesh. They aren't statistical, and leave out the method's own error."}, "search": ["the learned potential PET-MAD, with D3's dispersion, relaxed 48 placings of 3 pairs of endings, and has a work of separation of 4.65 J/m² for this one", "Ru ends, before relaxing and in one cell of its face, in Ru, Ru at 2.1 Å", "Mo₃Al₂C ends, before relaxing and in one cell of its face, in MoAl, MoC at 0.5 Å, MoAl at 1.0 Å, MoAl at 1.8 Å", "Mo₃Al₂C is chiral, and the search may have laid it in either hand"], "other_endings": ["in the same DFT with Mo₃Al₂C ending in MoC, MoAl at 0.5 Å, MoAl at 1.3 Å, MoC at 1.7 Å, which ranks 0.02 J/m² behind: contact potential −0.83 eV and work of separation 4.68 J/m², with a bare work function of 4.31 eV for Mo₃Al₂C and C–Ru nearest across (its joined cell's furthest atom, of C, moved 1.01 Å)", "in the same DFT with Mo₃Al₂C ending in MoAl, MoAl at 0.9 Å, MoC at 1.3 Å, MoAl at 1.8 Å, which ranks 0.51 J/m² behind: contact potential −0.78 eV and work of separation 4.13 J/m², with a bare work function of 4.37 eV for Mo₃Al₂C and C–Ru nearest across (its joined cell's furthest atom, of Al, moved 1.04 Å)", "another pair of endings ties with the first, in this ranking or in the potential's alone, so its values could have come first"], "bonding": "shortest distance across 2.06 Å (C–Ru, the film's atom first); contacts within 1.17 times their covalent radii and 0.7 Å of both atoms' shortest: C–Ru 2.1 per nm² at 2.06–2.09 Å, Mo–Ru 20.1 per nm² at 2.31–3.17 Å, Al–Ru 13.7 per nm² at 2.39–2.96 Å", "structure": {"cell_A": [[-2.699, 9.35, 0.0], [-9.447, -2.338, 0.0], [0.0, 0.0, 38.4]], "symbols": "Ru Ru Ru Ru Ru Ru Ru Ru Ru Ru Ru Ru Ru Ru Ru Ru Ru Ru Ru Ru Ru Ru Ru Ru Ru Ru Ru Ru Ru Ru Ru Ru Ru Ru Ru Ru Ru Ru Ru Ru Ru Ru Ru Ru Ru Ru Ru Ru Ru Ru Ru Ru Ru Ru Ru Ru Ru Ru Ru Ru Ru Ru Ru Ru Ru Ru Ru Ru Ru Ru Ru Ru Ru Ru Ru Ru Ru Ru Ru Ru Ru Ru Ru Ru Ru Ru Ru Ru Ru Ru Mo Al Mo C Al Mo Mo Al Mo C Al Mo Mo Al Mo C Al Mo Mo Al Mo C Al Mo Mo Al Mo C Al Mo Mo Al Mo C Al Mo Mo Al Mo C Al Mo Mo Al Mo C Al Mo Mo Al Mo C Al Mo Mo Al Mo C Al Mo Mo Al Mo C Al Mo Mo Al Mo C Al Mo Mo Al Mo C Al Mo Mo Al Mo C Al Mo", "substrate_atoms": 90, "positions_from_the_learned_potential_A": [[-8.1, 1.56, 7.62], [-6.75, 0.78, 9.67], [-8.1, 1.56, 11.83], [-6.76, 0.78, 13.94], [-8.14, 1.54, 16.1], [-6.75, 0.7, 18.04], [-9.45, 3.89, 7.62], [-8.1, 3.12, 9.67], [-9.45, 3.89, 11.83], [-8.09, 3.11, 13.97], [-9.43, 3.89, 16.13], [-8.16, 3.07, 18.27], [-10.8, 6.23, 7.62], [-9.45, 5.45, 9.67], [-10.8, 6.23, 11.83], [-9.42, 5.44, 13.94], [-10.75, 6.16, 16.02], [-9.42, 5.44, 18.33], [-5.4, 1.56, 7.62], [-4.05, 0.78, 9.67], [-5.4, 1.56, 11.83], [-4.05, 0.78, 13.93], [-5.4, 1.57, 16.04], [-4.05, 0.77, 18.14], [-6.75, 3.89, 7.62], [-5.4, 3.12, 9.67], [-6.75, 3.89, 11.83], [-5.4, 3.13, 13.96], [-6.75, 3.9, 16.15], [-5.47, 3.01, 18.26], [-8.1, 6.23, 7.62], [-6.75, 5.45, 9.67], [-8.1, 6.23, 11.83], [-6.77, 5.44, 13.94], [-8.1, 6.22, 16.13], [-6.7, 5.46, 18.26], [-6.75, -0.78, 7.62], [-8.1, 7.79, 9.67], [-6.75, -0.78, 11.83], [-8.09, 7.77, 13.93], [-6.72, -0.82, 16.01], [-8.01, 7.79, 18.29], [-2.7, 1.56, 7.62], [-1.35, 0.78, 9.67], [-2.7, 1.56, 11.83], [-1.36, 0.78, 13.94], [-2.73, 1.6, 16.07], [-1.4, 0.8, 18.12], [-4.05, 3.89, 7.62], [-2.7, 3.12, 9.67], [-4.05, 3.89, 11.83], [-2.69, 3.14, 13.97], [-4.05, 3.87, 16.1], [-2.67, 3.07, 18.35], [-5.4, 6.23, 7.62], [-4.05, 5.45, 9.67], [-5.4, 6.23, 11.83], [-4.05, 5.45, 13.95], [-5.45, 6.25, 16.02], [-4.04, 5.59, 17.99], [-4.05, -0.78, 7.62], [-5.4, 7.79, 9.67], [-4.05, -0.78, 11.83], [-5.4, 7.8, 13.93], [-4.07, -0.79, 16.06], [-5.39, 7.83, 18.12], [-9.45, -0.78, 7.62], [-8.1, -1.56, 9.67], [-9.45, -0.78, 11.83], [-8.11, -1.57, 13.94], [-9.53, -0.71, 16.02], [-8.24, -1.58, 17.92], [-1.35, 3.89, 7.62], [-9.45, 0.78, 9.67], [-1.35, 3.89, 11.83], [-9.46, 0.8, 13.95], [-1.32, 3.88, 16.21], [-9.44, 0.68, 18.88], [-2.7, 6.23, 7.62], [-10.8, 3.12, 9.67], [-2.7, 6.23, 11.83], [-10.78, 3.1, 13.96], [-2.64, 6.25, 16.02], [-10.82, 3.11, 18.3], [-4.05, 8.57, 7.62], [-2.7, 7.79, 9.67], [-4.05, 8.57, 11.83], [-2.69, 7.79, 13.92], [-4.03, 8.57, 16.05], [-2.65, 7.81, 18.14], [-7.83, 0.17, 30.78], [-8.97, 7.21, 30.77], [-1.08, 1.73, 30.08], [-6.09, 0.95, 30.47], [-9.77, 2.15, 30.23], [-4.23, 1.38, 29.88], [-7.14, 2.36, 29.25], [-8.28, -1.92, 29.17], [-6.12, -0.22, 28.58], [-8.41, 4.06, 29.09], [-8.94, 0.46, 28.32], [-8.49, 6.25, 28.18], [-9.52, 3.22, 27.58], [-5.04, 2.05, 27.43], [-6.93, 4.2, 27.05], [-7.98, 8.01, 27.07], [-7.37, 1.45, 26.64], [-7.43, -1.4, 26.48], [-10.18, 0.94, 25.86], [-3.13, 1.79, 25.76], [-5.25, 0.02, 25.33], [-9.24, -0.95, 25.38], [-8.55, 2.98, 25.0], [-5.6, 2.84, 24.82], [-7.9, 0.28, 24.25], [-9.04, 7.16, 24.03], [-1.08, 1.51, 23.65], [-5.95, 1.24, 23.6], [-10.08, 1.9, 23.26], [-3.77, 1.11, 23.08], [-7.47, 2.47, 22.64], [-10.95, 7.3, 22.39], [-6.06, -0.15, 22.12], [-8.34, 4.3, 21.92], [-8.92, 0.38, 21.62], [-8.31, 6.38, 21.37], [-9.62, 2.98, 20.72], [-4.51, 1.82, 20.39], [-6.88, 4.15, 20.47], [-5.42, -1.19, 20.32], [-7.25, 1.59, 20.18], [-7.4, -1.13, 20.04], [-4.46, 6.02, 30.78], [-2.89, 3.7, 30.77], [-7.16, 5.24, 30.08], [-2.71, 6.79, 30.47], [-6.39, 7.99, 30.23], [-10.31, 4.89, 29.88], [-3.76, 8.2, 29.25], [-4.91, 3.92, 29.17], [-2.75, 5.62, 28.58], [-2.34, 0.55, 29.09], [-5.56, 6.3, 28.32], [-2.42, 2.74, 28.18], [-3.44, -0.29, 27.58], [-11.11, 5.55, 27.43], [-0.85, 0.69, 27.05], [-1.91, 4.51, 27.07], [-3.99, 7.3, 26.64], [-4.06, 4.44, 26.48], [-6.8, 6.78, 25.86], [-9.21, 5.3, 25.76], [-1.88, 5.86, 25.33], [-5.87, 4.89, 25.38], [-2.46, -0.53, 24.98], [-11.71, 6.34, 24.81], [-4.53, 6.11, 24.24], [-2.96, 3.63, 24.0], [-7.19, 5.01, 23.7], [-2.64, 7.02, 23.59], [-6.7, 7.74, 23.26], [-9.96, 4.67, 23.13], [-4.07, 8.32, 22.55], [-4.91, 3.69, 22.4], [-2.73, 5.64, 22.05], [-2.23, 0.83, 21.71], [-5.57, 6.13, 21.69], [-2.08, 2.96, 21.29], [-3.54, -0.69, 20.65], [-10.86, 5.49, 20.43], [-0.64, 0.59, 20.42], [-2.08, 4.58, 20.02], [-3.96, 7.23, 20.11], [-4.21, 4.5, 20.05]], "relaxed_positions_A": [[-8.1, 1.56, 7.62], [-6.75, 0.78, 9.67], [-8.1, 1.56, 11.83], [-6.75, 0.78, 13.95], [-8.14, 1.55, 16.11], [-6.75, 0.71, 18.05], [-9.45, 3.89, 7.62], [-8.1, 3.12, 9.67], [-9.45, 3.89, 11.83], [-8.09, 3.11, 13.99], [-9.44, 3.89, 16.14], [-8.16, 3.11, 18.27], [-10.8, 6.23, 7.62], [-9.45, 5.45, 9.67], [-10.8, 6.23, 11.83], [-9.42, 5.43, 13.95], [-10.75, 6.18, 16.03], [-9.43, 5.44, 18.3], [-5.4, 1.56, 7.62], [-4.05, 0.78, 9.67], [-5.4, 1.56, 11.83], [-4.05, 0.78, 13.95], [-5.41, 1.56, 16.05], [-4.05, 0.75, 18.14], [-6.75, 3.89, 7.62], [-5.4, 3.12, 9.67], [-6.75, 3.89, 11.83], [-5.4, 3.11, 13.98], [-6.74, 3.9, 16.16], [-5.46, 3.01, 18.28], [-8.1, 6.23, 7.62], [-6.75, 5.45, 9.67], [-8.1, 6.23, 11.83], [-6.75, 5.44, 13.96], [-8.1, 6.22, 16.12], [-6.69, 5.46, 18.23], [-6.75, -0.78, 7.62], [-8.1, 7.79, 9.67], [-6.75, -0.78, 11.83], [-8.09, 7.76, 13.96], [-6.73, -0.81, 16.03], [-8.04, 7.81, 18.3], [-2.7, 1.56, 7.62], [-1.35, 0.78, 9.67], [-2.7, 1.56, 11.83], [-1.36, 0.77, 13.96], [-2.73, 1.58, 16.08], [-1.4, 0.77, 18.17], [-4.05, 3.89, 7.62], [-2.7, 3.12, 9.67], [-4.05, 3.89, 11.83], [-2.69, 3.12, 13.98], [-4.05, 3.87, 16.11], [-2.65, 3.05, 18.29], [-5.4, 6.23, 7.62], [-4.05, 5.45, 9.67], [-5.4, 6.23, 11.83], [-4.04, 5.45, 13.97], [-5.44, 6.24, 16.03], [-4.04, 5.6, 18.02], [-4.05, -0.78, 7.62], [-5.4, 7.79, 9.67], [-4.05, -0.78, 11.83], [-5.39, 7.79, 13.96], [-4.06, -0.8, 16.07], [-5.42, 7.81, 18.16], [-9.45, -0.78, 7.62], [-8.1, -1.56, 9.67], [-9.45, -0.78, 11.83], [-8.1, -1.57, 13.96], [-9.52, -0.74, 16.04], [-8.23, -1.57, 17.97], [-1.35, 3.89, 7.62], [-9.45, 0.78, 9.67], [-1.35, 3.89, 11.83], [-9.45, 0.79, 13.98], [-1.33, 3.87, 16.2], [-9.42, 0.74, 18.83], [-2.7, 6.23, 7.62], [-10.8, 3.12, 9.67], [-2.7, 6.23, 11.83], [-10.77, 3.09, 13.98], [-2.65, 6.24, 16.03], [-10.84, 3.07, 18.3], [-4.05, 8.57, 7.62], [-2.7, 7.79, 9.67], [-4.05, 8.57, 11.83], [-2.69, 7.79, 13.95], [-4.05, 8.57, 16.07], [-2.65, 7.81, 18.11], [-7.81, 0.27, 30.84], [-8.94, 7.31, 30.83], [-1.06, 1.84, 30.14], [-6.06, 1.05, 30.52], [-9.74, 2.25, 30.28], [-4.21, 1.48, 29.94], [-7.11, 2.46, 29.31], [-8.26, -1.82, 29.23], [-6.1, -0.12, 28.64], [-8.39, 4.16, 29.14], [-8.91, 0.56, 28.38], [-8.46, 6.35, 28.23], [-9.49, 3.32, 27.63], [-5.01, 2.15, 27.48], [-6.9, 4.3, 27.11], [-7.96, 8.11, 27.12], [-7.34, 1.55, 26.69], [-7.41, -1.3, 26.54], [-10.15, 1.04, 25.92], [-3.11, 1.89, 25.81], [-5.23, 0.12, 25.39], [-9.22, -0.85, 25.43], [-8.53, 3.07, 25.05], [-5.54, 2.95, 24.87], [-7.87, 0.36, 24.26], [-8.98, 7.25, 24.06], [-1.04, 1.6, 23.65], [-5.93, 1.33, 23.66], [-10.03, 1.98, 23.29], [-3.74, 1.17, 23.13], [-7.44, 2.58, 22.67], [-10.9, 7.39, 22.43], [-5.96, -0.05, 22.15], [-8.32, 4.4, 21.89], [-8.84, 0.48, 21.65], [-8.19, 6.49, 21.38], [-9.58, 2.99, 20.7], [-4.35, 1.87, 20.42], [-6.82, 4.25, 20.48], [-5.36, -1.07, 20.3], [-7.15, 1.68, 20.19], [-7.36, -1.06, 20.08], [-4.44, 6.12, 30.84], [-2.87, 3.8, 30.83], [-7.13, 5.34, 30.14], [-2.69, 6.89, 30.52], [-6.37, 8.1, 30.28], [-10.28, 4.99, 29.94], [-3.74, 8.3, 29.31], [-4.88, 4.03, 29.23], [-2.72, 5.72, 28.64], [-2.31, 0.65, 29.14], [-5.54, 6.4, 28.38], [-2.39, 2.84, 28.23], [-3.42, -0.19, 27.63], [-11.08, 5.65, 27.48], [-0.83, 0.79, 27.11], [-1.88, 4.61, 27.12], [-3.97, 7.4, 26.69], [-4.03, 4.54, 26.54], [-6.78, 6.89, 25.92], [-9.18, 5.4, 25.81], [-1.86, 5.96, 25.39], [-5.84, 5.0, 25.43], [-2.43, -0.43, 25.02], [-11.64, 6.45, 24.87], [-4.51, 6.2, 24.27], [-2.92, 3.72, 24.04], [-7.15, 5.09, 23.71], [-2.6, 7.14, 23.66], [-6.63, 7.81, 23.28], [-9.89, 4.71, 23.17], [-4.04, 8.42, 22.57], [-4.87, 3.78, 22.42], [-2.65, 5.76, 22.13], [-2.21, 0.92, 21.75], [-5.5, 6.21, 21.7], [-1.98, 3.04, 21.29], [-3.45, -0.64, 20.64], [-10.79, 5.58, 20.46], [-0.57, 0.73, 20.46], [-2.07, 4.85, 20.19], [-3.87, 7.29, 20.13], [-4.13, 4.53, 20.06]], "largest_force_eV_per_A": 0.037}, "run_times": ["structure search with the learned potential PET-MAD and D3 (174 atoms): 435 s on 16 vCPUs (AMD EPYC).", "r²SCAN+rVV10 relaxation of a slab in our DFT code, 7 runs (84 to 174 atoms): 59 to 625 s each on 16 vCPUs (AMD EPYC).", "r²SCAN+rVV10 single point of a slab in our DFT code, 3 runs (174 atoms): 213 to 298 s each on 60 vCPUs (AMD EPYC).", "r²SCAN+rVV10 single point of a slab in our DFT code, 4 runs (84 to 90 atoms): 58 to 129 s each on 16 vCPUs (AMD EPYC)."]}